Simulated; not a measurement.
{"formula": "CdAl2Se4", "space_group": "I-4", "property": "electric field gradients and quadrupole couplings", "method": {"name": "r²SCAN+rVV10", "program": "dft", "known_error": "In our tests on 74 crystals, 83 quadrupole couplings of various elements lay typically 10% from the measured ones, and within 25% four times in five, though small ones can be far off."}, "notes": ["The gradients are for atoms at rest. Vzz is the tensor's principal value of largest size. A coupling is the size of eQVzz/h, for the isotope's tabulated quadrupole moment Q (Stone, IAEA, INDC(NDS)-0833, 2021). A site's number counts its element's sites in the structure's order.", "The remaining notes are on the crystal's structure and ground state.", "The gap in r²SCAN+rVV10 is typically 20 to 30% too narrow, by our tests."], "caution": "The crystal's structure or ground state is in some doubt; see the notes after the results.", "structure": {"cell": {"a": 5.774, "c": 10.72}, "sites": [["Cd", "2a", 0, 0, 0], ["Al", "2b", 0, 0, 0.5], ["Al", "2c", 0, 0.5, 0.25], ["Se", "8g", 0.2343, 0.228, 0.3623]], "relaxed_in": "r²SCAN+rVV10", "starting_structure": "a measured one from the Crystallography Open Database"}, "values": {"sites": {"Cd": {"Vzz_1e21_V_per_m2": 2.9, "asymmetry": 0.0}, "Al1": {"Vzz_1e21_V_per_m2": -0.41, "asymmetry": 0.0, "Vzz_axis": "along c", "isotope": "27Al", "quadrupole_coupling_size_MHz": 1.44, "highest_NQR_line_MHz": 0.433}, "Al2": {"Vzz_1e21_V_per_m2": 0.48, "asymmetry": 0.0, "Vzz_axis": "along c", "isotope": "27Al", "quadrupole_coupling_size_MHz": 1.69, "highest_NQR_line_MHz": 0.508}, "Se": {"Vzz_1e21_V_per_m2": -13.1, "asymmetry": 0.41}}}, "ground_state": {"method": "r²SCAN+rVV10", "program": "dft", "energy_above_hull_meV_per_atom": 0, "magnetic_order": "none"}, "notes_on_the_results": {"notes": ["By Löwdin's projections, Al1's p orbital along the axis of Vzz holds 0.55 electrons, and the two across it 0.56 each on average; Al2's p orbital along the axis of Vzz holds 0.57 electrons, and the two across it 0.56 each on average. These counts move charge from anions to cations, so they compare only between sites with like neighbours, and to about 0.03 electron. In our tests an imbalance of under 0.2 electron followed the gradient poorly.", "The remaining notes are on the crystal's structure and ground state.", "Learned potentials relaxed some other structures of this formula and put them higher, and DFT didn't calculate them, so one may still be lower."]}, "run_times": {"this_property": ["r²SCAN+rVV10 single point with electric field gradients (7 atoms, 245 k-points): 34 s on 4 vCPUs (AMD EPYC).", "r²SCAN+rVV10 single point (7 atoms, 245 k-points): 25 s on 4 vCPUs (AMD EPYC).", "Together these used 3.9 vCPU-minutes."]}}